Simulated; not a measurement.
{"series": "On surfaces of AlF₃, SiCl₄ hands one Cl to a metal atom, and leaves with one of the surface's halogen atoms", "what_changes": "the face or the site", "about": "These values are gathered from the members' own records, and the series may have further members that aren't given here. A pair of members is compared in the methods that have both. The methods disagree on it if two put it in opposite orders, each by more than any stated margin, and it's otherwise too close to tell if one is within that margin. Signs are counted likewise. A percentage is null where the mean size is within the margin. Agreement between methods doesn't show that they're right.", "quantities": [{"quantity": "the barrier from the lowest earlier minimum on the surface to the saddle, in eV", "methods_and_checks": ["A model of a step in thermal atomic layer etching. Materials and reagents are varied systematically, so this pair needn't be a known or workable etch. A star marks what is bound to the surface. Each gas is the one written molecule, though some would condense or form dimers, as those of Al and Ga do strongly. Plane-wave PAW DFT on slabs in the DFT code, with no zero-point terms. A learned potential proposed the structures, r²SCAN+rVV10 converged them, and any other method is a single point on those. This sort missed our check against the temperatures at which chlorosilanes begin to exchange Cl for F on fluoride powders, which tests only an order. Over 14 cases, the path's highest point over the free reagent in r²SCAN+rVV10 put 16 of 22 like pairs (73%) in the measured order, where the mark was 75% and chance gives 50%. No other reagent or sort of surface was tested. Si(CH₃)₄, which doesn't react, lay above SiCl₄ on 5 of the 5 fluorides that have both values, where the mark was 5 of 6. No single step's measured barrier was found. RPBE has no dispersion term, so can put a state that dispersion binds, as it does a large adsorbed molecule, far too high. The methods' agreement is therefore also counted without it. A search with twice the effort and another seed led DFT to a highest saddle or a product over 0.1 eV lower in 8 of 28 repeated cases (by up to 1.19 eV), and to another sort of outcome in 3. On bare oxides alone, it found a lower one in 4 of 7. "], "members": [{"member": "amorphous AlF₃", "note": "F* + SiCl₄ → Cl* + SiFCl₃. Si goes to a terminal F of the same Al atom. No path was converged up to one of its minima, so a higher saddle may lie there. Its own record lists a doubt. It counts from the gas bound at another site.", "r²SCAN+rVV10": 1.1, "HSE06-D3(BJ)": 1.15, "rev-vdW-DF2": 1.04, "RPBE": 0.96, "ωB97M-V": 1.1}, {"member": "α-AlF₃(01-12) at its fivefold site", "note": "F* + SiCl₄ → Cl* + SiFCl₃. Si goes to a terminal F that isn't bonded to that Al atom. In r²SCAN+rVV10 this path's own products lie 0.2 eV above the saddle. Once the gas had left, the ligand moved to another atom.", "r²SCAN+rVV10": 0.27, "HSE06-D3(BJ)": 0.38, "rev-vdW-DF2": 0.36, "RPBE": 0.83, "ωB97M-V": 0.26}, {"member": "α-AlF₃(01-12) at its sixfold site", "note": "F* + SiCl₄ → Cl* + SiFCl₃. Si goes to a terminal F of the same Al atom. The path starts after a move of one of the surface's F, whose barrier is unknown. No path was converged up to one of its minima, so a higher saddle may lie there. Its path's highest saddle is another motion's."}, {"member": "α-AlF₃(01-12) with one added AlF₃ unit", "note": "F* + SiCl₄ → Cl* + SiFCl₃. Si goes to a bridging F of the same Al atom. In r²SCAN+rVV10 this path's own products lie 0.2 eV above the saddle. No path was converged up to one of its minima, so a higher saddle may lie there. Its own record lists a doubt. It counts from the gas bound at another site.", "r²SCAN+rVV10": 1.25, "HSE06-D3(BJ)": 1.29, "rev-vdW-DF2": 1.2, "RPBE": 1.33, "ωB97M-V": 1.19}, {"member": "α-AlF₃(11-20)", "note": "F* + SiCl₄ → Cl* + SiFCl₃. Si goes to a terminal F of the same Al atom. In r²SCAN+rVV10 this path's own products lie 0.2 eV above the saddle.", "r²SCAN+rVV10": 0.31, "HSE06-D3(BJ)": 0.35, "rev-vdW-DF2": 0.39, "RPBE": 0.68, "ωB97M-V": 0.33}], "agreement": {"margin": 0.03, "all methods but RPBE": {"on_each_member's_sign": {"agree": 4, "disagree": 0}, "on_each_pair's_order": {"agree": 5, "disagree": 0, "too_close_to_tell": 1}}, "all methods": {"on_each_member's_sign": {"agree": 4, "disagree": 0}, "on_each_pair's_order": {"agree": 5, "disagree": 1}}, "HSE06-D3(BJ) against r²SCAN+rVV10": {"on_each_member's_sign": {"agree": 4, "disagree": 0}, "on_each_pair's_order": {"agree": 5, "disagree": 0, "too_close_to_tell": 1}, "mean_difference": 0.06, "mean_absolute_difference_as_percent_of_the_mean_size": 8.2, "mean_absolute_difference_in_changes_between_members_as_percent_of_their_mean_size": 5.9}, "rev-vdW-DF2 against r²SCAN+rVV10": {"on_each_member's_sign": {"agree": 4, "disagree": 0}, "on_each_pair's_order": {"agree": 5, "disagree": 0, "too_close_to_tell": 1}, "mean_difference": 0.015, "mean_absolute_difference_as_percent_of_the_mean_size": 9.6, "mean_absolute_difference_in_changes_between_members_as_percent_of_their_mean_size": 15.5}, "ωB97M-V against r²SCAN+rVV10": {"on_each_member's_sign": {"agree": 4, "disagree": 0}, "on_each_pair's_order": {"agree": 6, "disagree": 0}, "mean_difference": -0.0125, "mean_absolute_difference_as_percent_of_the_mean_size": 3.1, "mean_absolute_difference_in_changes_between_members_as_percent_of_their_mean_size": 6.7}, "RPBE against r²SCAN+rVV10": {"on_each_member's_sign": {"agree": 4, "disagree": 0}, "on_each_pair's_order": {"agree": 5, "disagree": 1}, "mean_difference": 0.217, "mean_absolute_difference_as_percent_of_the_mean_size": 39.2, "mean_absolute_difference_in_changes_between_members_as_percent_of_their_mean_size": 64.1}}}, {"quantity": "the largest rise on the whole way from the reactants to the products, any desorption included, in eV", "methods_and_checks": ["A model of a step in thermal atomic layer etching. Materials and reagents are varied systematically, so this pair needn't be a known or workable etch. A star marks what is bound to the surface. Each gas is the one written molecule, though some would condense or form dimers, as those of Al and Ga do strongly. Plane-wave PAW DFT on slabs in the DFT code, with no zero-point terms. A learned potential proposed the structures, r²SCAN+rVV10 converged them, and any other method is a single point on those. This sort missed our check against the temperatures at which chlorosilanes begin to exchange Cl for F on fluoride powders, which tests only an order. Over 14 cases, the path's highest point over the free reagent in r²SCAN+rVV10 put 16 of 22 like pairs (73%) in the measured order, where the mark was 75% and chance gives 50%. No other reagent or sort of surface was tested. Si(CH₃)₄, which doesn't react, lay above SiCl₄ on 5 of the 5 fluorides that have both values, where the mark was 5 of 6. No single step's measured barrier was found. RPBE has no dispersion term, so can put a state that dispersion binds, as it does a large adsorbed molecule, far too high. The methods' agreement is therefore also counted without it. A search with twice the effort and another seed led DFT to a highest saddle or a product over 0.1 eV lower in 8 of 28 repeated cases (by up to 1.19 eV), and to another sort of outcome in 3. On bare oxides alone, it found a lower one in 4 of 7. "], "members": [{"member": "amorphous AlF₃", "note": "F* + SiCl₄ → Cl* + SiFCl₃. Si goes to a terminal F of the same Al atom. No path was converged up to one of its minima, so a higher saddle may lie there. Its own record lists a doubt. It counts from the gas bound at another site.", "r²SCAN+rVV10": 1.1, "HSE06-D3(BJ)": 1.15, "rev-vdW-DF2": 1.04, "RPBE": 1.14, "ωB97M-V": 1.1}, {"member": "α-AlF₃(01-12) at its fivefold site", "note": "F* + SiCl₄ → Cl* + SiFCl₃. Si goes to a terminal F that isn't bonded to that Al atom. In r²SCAN+rVV10 this path's own products lie 0.2 eV above the saddle. Once the gas had left, the ligand moved to another atom. In r²SCAN+rVV10 it is the leaving molecule's desorption (with any later settling of the surface), after the exchange, from the most strongly bound state that a separate search found, into which no path was calculated. Along the path alone it's 0.50 eV.", "r²SCAN+rVV10": 1.18, "HSE06-D3(BJ)": 1.08, "rev-vdW-DF2": 0.94, "RPBE": 1.22, "ωB97M-V": 1.15}, {"member": "α-AlF₃(01-12) at its sixfold site", "note": "F* + SiCl₄ → Cl* + SiFCl₃. Si goes to a terminal F of the same Al atom. The path starts after a move of one of the surface's F, whose barrier is unknown. No path was converged up to one of its minima, so a higher saddle may lie there. Its own record lists a doubt.", "r²SCAN+rVV10": 1.09, "HSE06-D3(BJ)": 1.0, "rev-vdW-DF2": 0.85, "RPBE": 0.99, "ωB97M-V": 1.07}, {"member": "α-AlF₃(01-12) with one added AlF₃ unit", "note": "F* + SiCl₄ → Cl* + SiFCl₃. Si goes to a bridging F of the same Al atom. In r²SCAN+rVV10 this path's own products lie 0.2 eV above the saddle. No path was converged up to one of its minima, so a higher saddle may lie there. Its path ends far above the lowest product."}, {"member": "α-AlF₃(11-20)", "note": "F* + SiCl₄ → Cl* + SiFCl₃. Si goes to a terminal F of the same Al atom. In r²SCAN+rVV10 this path's own products lie 0.2 eV above the saddle. In r²SCAN+rVV10 it is the leaving molecule's desorption (with any later settling of the surface), after the exchange, from the most strongly bound state that a separate search found, into which no path was calculated. Along the path alone it's 0.60 eV.", "r²SCAN+rVV10": 0.97, "HSE06-D3(BJ)": 0.89, "rev-vdW-DF2": 0.75, "RPBE": 1.07, "ωB97M-V": 0.94}], "agreement": {"margin": 0.03, "all methods but RPBE": {"on_each_member's_sign": {"agree": 4, "disagree": 0}, "on_each_pair's_order": {"agree": 4, "disagree": 1, "too_close_to_tell": 1}}, "all methods": {"on_each_member's_sign": {"agree": 4, "disagree": 0}, "on_each_pair's_order": {"agree": 3, "disagree": 2, "too_close_to_tell": 1}}, "HSE06-D3(BJ) against r²SCAN+rVV10": {"on_each_member's_sign": {"agree": 4, "disagree": 0}, "on_each_pair's_order": {"agree": 4, "disagree": 1, "too_close_to_tell": 1}, "mean_difference": -0.055, "mean_absolute_difference_as_percent_of_the_mean_size": 7.4, "mean_absolute_difference_in_changes_between_members_as_percent_of_their_mean_size": 71.9}, "rev-vdW-DF2 against r²SCAN+rVV10": {"on_each_member's_sign": {"agree": 4, "disagree": 0}, "on_each_pair's_order": {"agree": 4, "disagree": 1, "too_close_to_tell": 1}, "mean_difference": -0.19, "mean_absolute_difference_as_percent_of_the_mean_size": 17.5, "mean_absolute_difference_in_changes_between_members_as_percent_of_their_mean_size": 87.5}, "ωB97M-V against r²SCAN+rVV10": {"on_each_member's_sign": {"agree": 4, "disagree": 0}, "on_each_pair's_order": {"agree": 5, "disagree": 0, "too_close_to_tell": 1}, "mean_difference": -0.02, "mean_absolute_difference_as_percent_of_the_mean_size": 1.8, "mean_absolute_difference_in_changes_between_members_as_percent_of_their_mean_size": 15.6}, "RPBE against r²SCAN+rVV10": {"on_each_member's_sign": {"agree": 4, "disagree": 0}, "on_each_pair's_order": {"agree": 4, "disagree": 1, "too_close_to_tell": 1}, "mean_difference": 0.02, "mean_absolute_difference_as_percent_of_the_mean_size": 6.5, "mean_absolute_difference_in_changes_between_members_as_percent_of_their_mean_size": 93.8}}}, {"quantity": "the saddle's energy from the gas, in eV", "methods_and_checks": ["A model of a step in thermal atomic layer etching. Materials and reagents are varied systematically, so this pair needn't be a known or workable etch. A star marks what is bound to the surface. Each gas is the one written molecule, though some would condense or form dimers, as those of Al and Ga do strongly. Plane-wave PAW DFT on slabs in the DFT code, with no zero-point terms. A learned potential proposed the structures, r²SCAN+rVV10 converged them, and any other method is a single point on those. This sort missed our check against the temperatures at which chlorosilanes begin to exchange Cl for F on fluoride powders, which tests only an order. Over 14 cases, the path's highest point over the free reagent in r²SCAN+rVV10 put 16 of 22 like pairs (73%) in the measured order, where the mark was 75% and chance gives 50%. No other reagent or sort of surface was tested. Si(CH₃)₄, which doesn't react, lay above SiCl₄ on 5 of the 5 fluorides that have both values, where the mark was 5 of 6. No single step's measured barrier was found. RPBE has no dispersion term, so can put a state that dispersion binds, as it does a large adsorbed molecule, far too high. The methods' agreement is therefore also counted without it. A search with twice the effort and another seed led DFT to a highest saddle or a product over 0.1 eV lower in 8 of 28 repeated cases (by up to 1.19 eV), and to another sort of outcome in 3. On bare oxides alone, it found a lower one in 4 of 7. "], "members": [{"member": "amorphous AlF₃", "note": "F* + SiCl₄ → Cl* + SiFCl₃. Si goes to a terminal F of the same Al atom. No path was converged up to one of its minima, so a higher saddle may lie there. Its own record lists a doubt.", "r²SCAN+rVV10": 0.36, "HSE06-D3(BJ)": 0.41, "rev-vdW-DF2": 0.46, "RPBE": 1.14, "ωB97M-V": 0.38}, {"member": "α-AlF₃(01-12) at its fivefold site", "note": "F* + SiCl₄ → Cl* + SiFCl₃. Si goes to a terminal F that isn't bonded to that Al atom. In r²SCAN+rVV10 this path's own products lie 0.2 eV above the saddle. Once the gas had left, the ligand moved to another atom.", "r²SCAN+rVV10": -0.42, "HSE06-D3(BJ)": -0.26, "rev-vdW-DF2": -0.15, "RPBE": 1.22, "ωB97M-V": -0.41}, {"member": "α-AlF₃(01-12) at its sixfold site", "note": "F* + SiCl₄ → Cl* + SiFCl₃. Si goes to a terminal F of the same Al atom. The path starts after a move of one of the surface's F, whose barrier is unknown. No path was converged up to one of its minima, so a higher saddle may lie there. Its path's highest saddle is another motion's."}, {"member": "α-AlF₃(01-12) with one added AlF₃ unit", "note": "F* + SiCl₄ → Cl* + SiFCl₃. Si goes to a bridging F of the same Al atom. In r²SCAN+rVV10 this path's own products lie 0.2 eV above the saddle. No path was converged up to one of its minima, so a higher saddle may lie there. Its own record lists a doubt.", "r²SCAN+rVV10": 0.54, "HSE06-D3(BJ)": 0.62, "rev-vdW-DF2": 0.67, "RPBE": 1.78, "ωB97M-V": 0.49}, {"member": "α-AlF₃(11-20)", "note": "F* + SiCl₄ → Cl* + SiFCl₃. Si goes to a terminal F of the same Al atom. In r²SCAN+rVV10 this path's own products lie 0.2 eV above the saddle.", "r²SCAN+rVV10": -0.48, "HSE06-D3(BJ)": -0.34, "rev-vdW-DF2": -0.18, "RPBE": 1.07, "ωB97M-V": -0.43}], "agreement": {"margin": 0.03, "all methods but RPBE": {"on_each_member's_sign": {"agree": 4, "disagree": 0}, "on_each_pair's_order": {"agree": 5, "disagree": 0, "too_close_to_tell": 1}}, "all methods": {"on_each_member's_sign": {"agree": 2, "disagree": 2}, "on_each_pair's_order": {"agree": 4, "disagree": 1, "too_close_to_tell": 1}}, "HSE06-D3(BJ) against r²SCAN+rVV10": {"on_each_member's_sign": {"agree": 4, "disagree": 0}, "on_each_pair's_order": {"agree": 6, "disagree": 0}, "mean_difference": 0.107, "mean_absolute_difference_as_percent_of_the_mean_size": 23.9, "mean_absolute_difference_in_changes_between_members_as_percent_of_their_mean_size": 10.2}, "rev-vdW-DF2 against r²SCAN+rVV10": {"on_each_member's_sign": {"agree": 4, "disagree": 0}, "on_each_pair's_order": {"agree": 5, "disagree": 0, "too_close_to_tell": 1}, "mean_difference": 0.2, "mean_absolute_difference_as_percent_of_the_mean_size": 44.4, "mean_absolute_difference_in_changes_between_members_as_percent_of_their_mean_size": 19.3}, "ωB97M-V against r²SCAN+rVV10": {"on_each_member's_sign": {"agree": 4, "disagree": 0}, "on_each_pair's_order": {"agree": 5, "disagree": 0, "too_close_to_tell": 1}, "mean_difference": 0.0075, "mean_absolute_difference_as_percent_of_the_mean_size": 7.2, "mean_absolute_difference_in_changes_between_members_as_percent_of_their_mean_size": 8.1}, "RPBE against r²SCAN+rVV10": {"on_each_member's_sign": {"agree": 2, "disagree": 2}, "on_each_pair's_order": {"agree": 5, "disagree": 1}, "mean_difference": 1.3, "mean_absolute_difference_as_percent_of_the_mean_size": 289.4, "mean_absolute_difference_in_changes_between_members_as_percent_of_their_mean_size": 75.3}}}, {"quantity": "the adsorption energy, in eV", "methods_and_checks": ["A model of a step in thermal atomic layer etching. Materials and reagents are varied systematically, so this pair needn't be a known or workable etch. A star marks what is bound to the surface. Each gas is the one written molecule, though some would condense or form dimers, as those of Al and Ga do strongly. Plane-wave PAW DFT on slabs in the DFT code, with no zero-point terms. A learned potential proposed the structures, r²SCAN+rVV10 converged them, and any other method is a single point on those. This sort missed our check against the temperatures at which chlorosilanes begin to exchange Cl for F on fluoride powders, which tests only an order. Over 14 cases, the path's highest point over the free reagent in r²SCAN+rVV10 put 16 of 22 like pairs (73%) in the measured order, where the mark was 75% and chance gives 50%. No other reagent or sort of surface was tested. Si(CH₃)₄, which doesn't react, lay above SiCl₄ on 5 of the 5 fluorides that have both values, where the mark was 5 of 6. No single step's measured barrier was found. RPBE has no dispersion term, so can put a state that dispersion binds, as it does a large adsorbed molecule, far too high. The methods' agreement is therefore also counted without it. A search with twice the effort and another seed led DFT to a highest saddle or a product over 0.1 eV lower in 8 of 28 repeated cases (by up to 1.19 eV), and to another sort of outcome in 3. On bare oxides alone, it found a lower one in 4 of 7. "], "members": [{"member": "amorphous AlF₃", "note": "F* + SiCl₄ → Cl* + SiFCl₃. Its own record lists a doubt.", "r²SCAN+rVV10": -0.74, "HSE06-D3(BJ)": -0.74, "rev-vdW-DF2": -0.58, "RPBE": 0.19, "ωB97M-V": -0.71}, {"member": "α-AlF₃(01-12) at its fivefold site", "note": "F* + SiCl₄ → Cl* + SiFCl₃. Once the gas had left, the ligand moved to another atom.", "r²SCAN+rVV10": -0.69, "HSE06-D3(BJ)": -0.64, "rev-vdW-DF2": -0.52, "RPBE": 0.39, "ωB97M-V": -0.67}, {"member": "α-AlF₃(01-12) at its sixfold site", "note": "F* + SiCl₄ → Cl* + SiFCl₃. Its own record lists a doubt.", "r²SCAN+rVV10": -0.69, "HSE06-D3(BJ)": -0.64, "rev-vdW-DF2": -0.52, "RPBE": 0.39, "ωB97M-V": -0.67}, {"member": "α-AlF₃(01-12) with one added AlF₃ unit", "note": "F* + SiCl₄ → Cl* + SiFCl₃. Its own record lists a doubt.", "r²SCAN+rVV10": -0.71, "HSE06-D3(BJ)": -0.67, "rev-vdW-DF2": -0.53, "RPBE": 0.46, "ωB97M-V": -0.7}, {"member": "α-AlF₃(11-20)", "note": "F* + SiCl₄ → Cl* + SiFCl₃.", "r²SCAN+rVV10": -0.78, "HSE06-D3(BJ)": -0.69, "rev-vdW-DF2": -0.56, "RPBE": 0.39, "ωB97M-V": -0.76}], "agreement": {"margin": 0.03, "all methods but RPBE": {"on_each_member's_sign": {"agree": 5, "disagree": 0}, "on_each_pair's_order": {"agree": 4, "disagree": 1, "too_close_to_tell": 5}}, "all methods": {"on_each_member's_sign": {"agree": 0, "disagree": 5}, "on_each_pair's_order": {"agree": 2, "disagree": 1, "too_close_to_tell": 7}}, "HSE06-D3(BJ) against r²SCAN+rVV10": {"on_each_member's_sign": {"agree": 5, "disagree": 0}, "on_each_pair's_order": {"agree": 4, "disagree": 1, "too_close_to_tell": 5}, "mean_difference": 0.046, "mean_absolute_difference_as_percent_of_the_mean_size": 6.4, "mean_absolute_difference_in_changes_between_members_as_percent_of_their_mean_size": 82.6}, "rev-vdW-DF2 against r²SCAN+rVV10": {"on_each_member's_sign": {"agree": 5, "disagree": 0}, "on_each_pair's_order": {"agree": 4, "disagree": 0, "too_close_to_tell": 6}, "mean_difference": 0.18, "mean_absolute_difference_as_percent_of_the_mean_size": 24.9, "mean_absolute_difference_in_changes_between_members_as_percent_of_their_mean_size": 56.5}, "ωB97M-V against r²SCAN+rVV10": {"on_each_member's_sign": {"agree": 5, "disagree": 0}, "on_each_pair's_order": {"agree": 6, "disagree": 0, "too_close_to_tell": 4}, "mean_difference": 0.02, "mean_absolute_difference_as_percent_of_the_mean_size": 2.8, "mean_absolute_difference_in_changes_between_members_as_percent_of_their_mean_size": 17.4}, "RPBE against r²SCAN+rVV10": {"on_each_member's_sign": {"agree": 0, "disagree": 5}, "on_each_pair's_order": {"agree": 3, "disagree": 1, "too_close_to_tell": 6}, "mean_difference": 1.09, "mean_absolute_difference_as_percent_of_the_mean_size": 150.4, "mean_absolute_difference_in_changes_between_members_as_percent_of_their_mean_size": 247.8}}}, {"quantity": "the reaction energy, in eV", "methods_and_checks": ["A model of a step in thermal atomic layer etching. Materials and reagents are varied systematically, so this pair needn't be a known or workable etch. A star marks what is bound to the surface. Each gas is the one written molecule, though some would condense or form dimers, as those of Al and Ga do strongly. Plane-wave PAW DFT on slabs in the DFT code, with no zero-point terms. A learned potential proposed the structures, r²SCAN+rVV10 converged them, and any other method is a single point on those. This sort missed our check against the temperatures at which chlorosilanes begin to exchange Cl for F on fluoride powders, which tests only an order. Over 14 cases, the path's highest point over the free reagent in r²SCAN+rVV10 put 16 of 22 like pairs (73%) in the measured order, where the mark was 75% and chance gives 50%. No other reagent or sort of surface was tested. Si(CH₃)₄, which doesn't react, lay above SiCl₄ on 5 of the 5 fluorides that have both values, where the mark was 5 of 6. No single step's measured barrier was found. RPBE has no dispersion term, so can put a state that dispersion binds, as it does a large adsorbed molecule, far too high. The methods' agreement is therefore also counted without it. A search with twice the effort and another seed led DFT to a highest saddle or a product over 0.1 eV lower in 8 of 28 repeated cases (by up to 1.19 eV), and to another sort of outcome in 3. On bare oxides alone, it found a lower one in 4 of 7. "], "members": [{"member": "amorphous AlF₃", "note": "F* + SiCl₄ → Cl* + SiFCl₃. Its own record lists a doubt.", "r²SCAN+rVV10": -0.22, "HSE06-D3(BJ)": -0.2, "rev-vdW-DF2": -0.16, "RPBE": -0.14, "ωB97M-V": -0.23}, {"member": "α-AlF₃(01-12) at its fivefold site", "note": "F* + SiCl₄ → Cl* + SiFCl₃. Once the gas had left, the ligand moved to another atom. A first search with the ligand held on the reacting atom put it 0.6 eV higher in r²SCAN+rVV10.", "r²SCAN+rVV10": -0.19, "HSE06-D3(BJ)": -0.18, "rev-vdW-DF2": -0.13, "RPBE": -0.05, "ωB97M-V": -0.21}, {"member": "α-AlF₃(01-12) at its sixfold site", "note": "F* + SiCl₄ → Cl* + SiFCl₃. Its own record lists a doubt.", "r²SCAN+rVV10": -0.19, "HSE06-D3(BJ)": -0.19, "rev-vdW-DF2": -0.13, "RPBE": -0.04, "ωB97M-V": -0.21}, {"member": "α-AlF₃(01-12) with one added AlF₃ unit", "note": "F* + SiCl₄ → Cl* + SiFCl₃. The surface after is in the lowest form that was found with the ligand on that atom, and not the path's own. Its own record lists a doubt.", "r²SCAN+rVV10": -0.23, "rev-vdW-DF2": -0.16, "RPBE": -0.16, "HSE06-D3(BJ)": -0.21, "ωB97M-V": -0.24}, {"member": "α-AlF₃(11-20)", "note": "F* + SiCl₄ → Cl* + SiFCl₃.", "r²SCAN+rVV10": -0.27, "HSE06-D3(BJ)": -0.25, "rev-vdW-DF2": -0.2, "RPBE": -0.09, "ωB97M-V": -0.28}], "agreement": {"margin": 0.03, "all methods but RPBE": {"on_each_member's_sign": {"agree": 5, "disagree": 0}, "on_each_pair's_order": {"agree": 4, "disagree": 0, "too_close_to_tell": 6}}, "all methods": {"on_each_member's_sign": {"agree": 5, "disagree": 0}, "on_each_pair's_order": {"agree": 2, "disagree": 2, "too_close_to_tell": 6}}, "HSE06-D3(BJ) against r²SCAN+rVV10": {"on_each_member's_sign": {"agree": 5, "disagree": 0}, "on_each_pair's_order": {"agree": 4, "disagree": 0, "too_close_to_tell": 6}, "mean_difference": 0.014, "mean_absolute_difference_as_percent_of_the_mean_size": 6.4, "mean_absolute_difference_in_changes_between_members_as_percent_of_their_mean_size": 25.0}, "rev-vdW-DF2 against r²SCAN+rVV10": {"on_each_member's_sign": {"agree": 5, "disagree": 0}, "on_each_pair's_order": {"agree": 4, "disagree": 0, "too_close_to_tell": 6}, "mean_difference": 0.064, "mean_absolute_difference_as_percent_of_the_mean_size": 29.1, "mean_absolute_difference_in_changes_between_members_as_percent_of_their_mean_size": 15.0}, "ωB97M-V against r²SCAN+rVV10": {"on_each_member's_sign": {"agree": 5, "disagree": 0}, "on_each_pair's_order": {"agree": 4, "disagree": 0, "too_close_to_tell": 6}, "mean_difference": -0.014, "mean_absolute_difference_as_percent_of_the_mean_size": 6.4, "mean_absolute_difference_in_changes_between_members_as_percent_of_their_mean_size": 15.0}, "RPBE against r²SCAN+rVV10": {"on_each_member's_sign": {"agree": 5, "disagree": 0}, "on_each_pair's_order": {"agree": 4, "disagree": 2, "too_close_to_tell": 4}, "mean_difference": 0.124, "mean_absolute_difference_as_percent_of_the_mean_size": 56.4, "mean_absolute_difference_in_changes_between_members_as_percent_of_their_mean_size": 145.0}}}]}